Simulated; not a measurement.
{"formula": "Sr2Au4GeSi3", "space_group": "P-4m2", "property": "optical response and colour of a metal", "method": {"name": "r²SCAN", "program": "dft", "known_error": "In our tests on 21 metals, its reflectance near 633 nm missed the measured one by 4 percentage points in the median, but by 19 to 28 in copper, TiN and AuAl₂, and in an earlier test by 38 in VN."}, "notes": ["The spectrum is that of independent particles, without local fields or spin–orbit coupling. The free electrons' damping isn't calculated, but taken as 0.1 eV. The transitions between bands are smeared by 0.1 eV, and their lifetimes, which would smooth peaks and dips, are left out.", "A reflectance is a flat surface's at normal incidence, and the colour is that of its mirror reflection in daylight. They and ε are means over polarisations. The film is free-standing and has that mean ε, and the sunlight is AM1.5G. The sphere is far smaller than the wavelength, and a value for a range is a mean over photon energy. The dip is the lowest clear local minimum from 390 to 750 nm, and its place is only rough.", "r²SCAN puts the filled d bands of Au too high, so any transitions from them begin too low, in a true metal by some tenths of an eV.", "The lowest plasmon is taken as the first energy at which ε₁ rises through zero with an ε₂ under 2, or under 5 if that zero is sharp. The strongest peak of energy loss can lie far higher. Over 8 eV ε₁ often grazes zero, so the plasmon can be many eV wide, and another zero could have counted. Its energy hasn't been tested against measurement."], "structure": {"cell": {"a": 4.422, "c": 10.414}, "sites": [["Sr", "2g", 0, 0.5, 0.2481], ["Au", "1a", 0, 0, 0], ["Au", "1b", 0.5, 0.5, 0], ["Au", "2g", 0, 0.5, 0.6337], ["Ge", "1c", 0.5, 0.5, 0.5], ["Si", "1d", 0, 0, 0.5], ["Si", "2g", 0, 0.5, 0.8713]], "relaxed_in": "r²SCAN", "starting_structure": "a calculated one from the Alexandria database"}, "values": {"unscreened_plasma_energy_of_free_electrons_eV": 5.19, "least_unscreened_plasma_energy_over_polarisations_eV": 4.29, "polarisation_of_plasmon_and_onset": "across c", "lowest_plasmon_eV": 13.16, "interband_onset_eV": null, "reflectance_percent": {"450 nm": 44, "550 nm": 51, "633 nm": 58, "650 nm": 60}, "permittivity_at_633_nm": {"ε1": -5.9, "ε2": 12}, "dip_in_reflectance": {"wavelength_nm": 420, "reflectance_percent": 43}, "interband_ε2": {"0.5 eV": 76, "0.75 eV": 33, "1 eV": 25, "1.25 eV": 17, "1.5 eV": 17, "2 eV": 11, "3 eV": 9.1, "5 eV": 6.3}, "plasmonic_quality_−ε1/ε2_at_633_nm": 0.51, "colour_CIELAB": {"L*": 77, "a*": 2, "b*": 7, "C*": 7}, "sunlight_absorbed_by_an_opaque_piece_percent": 37, "daylight_through_a_10_nm_film_percent": 36, "width_of_hyperbolic_range_eV": 0.0, "absorption_of_a_small_sphere_in_water_um2_per_um3": {"400 to 700 nm": 23, "700 to 1350 nm": 6.0}, "mean_interband_ε2_from_800_to_2500_nm": 29}, "ground_state": {"method": "r²SCAN", "program": "dft", "energy_above_hull_meV_per_atom": 36, "magnetic_order": "none"}, "notes_on_the_results": {"notes": ["The free electrons' plasma energy is 5.19 eV (5.6 across c and 4.3 along c). The plasmon is given for light polarised across c, where the crystal conducts best. That polarisation's ε₁ first rises through zero at 4.86 eV, but with an ε₂ of 5.4 that is too damped to count as a plasmon. The lowest zero that is sharp, or has little loss, is the plasmon at 13.16 eV.", "For light polarised across c, the ε₂ of the transitions between bands is already over 1 at 0.3 eV, the lowest energy that is looked at, so no onset is given. A clear window, in which it stays under 1 just above the plasmon, is looked for only where the plasmon lies under 5 eV.", "At 633 nm, depending on the polarisation, it reflects 59% across c and 55% along c, a contrast of 4 points.", "The absorption of a small sphere of it in water has no strong, clear peak between 0.5 and 5 eV, but rises to 59 μm² per μm³ by 5 eV. The sphere's plasmon needs ε₁ near −3.5 and a small ε₂.", "From 2.53 eV to 4.25 eV, ε₁ is negative for one polarisation and positive for another, and that is the widest of several such stretches. But to count as hyperbolic it has to be larger in size than ε₂ in both, and no such range is 0.05 eV wide. Within that stretch it comes nearest at 3.32 eV, where ε is −3.5 + 9.6i across c and 3.6 + 10i along c."]}, "run_times": {"this_property": ["r²SCAN single point with independent-particle optics (10 atoms, 294 k-points, 147-point k-mesh for the optics, 132 bands, k·p interpolation between the k-points): 94 s on 4 vCPUs (AMD EPYC)."]}}